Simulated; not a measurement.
{"material": "amorphous Nb₂O₅ on 4H-SiC", "family": "amorphous insulators on GaN and silicon carbide", "design": {"channel": "4H-SiC", "host": "Nb", "guest": null, "share": 0.4, "nitrogen": 0}, "what": "one cell of amorphous Nb₂O₅", "formula": "Nb28O70", "method": "Quenched from the melt with the learned potential PET-MAD, which also gave the vibrations, and relaxed with its cell in r²SCAN (our DFT code). The gap with vibrations is from one snapshot, so its difference from the gap at rest is noisy. A gap is at Γ. It passes over one filled level for every 20 anions, and up to as many empty ones that are spread over fewer than ten atoms. The number of empty levels that are passed over is 0 in r²SCAN, 0 in HSE06, and in dielectric-dependent PBE0 0 at rest and 3 in the snapshot. So those four gaps may not all end on the same level. With no empty level passed over in each, and the same filled ones, the gaps would be 3.50, 4.51, 5.21 and 4.72 eV. Our DFT code is version 0.2.0, and VASP is version 6.6.1, in our patched build r10. PET-MAD gives forces in two ways, as the gradient of its energy and by a quicker direct prediction, which needn't agree with it. This cell was quenched with the gradient, and the glasses in the method's own check against measurements with the direct forces. The optical permittivity is from r²SCAN in VASP.", "check_against_measurements": {"summary": "Barriers for holes were compared with 18 photoemission values from three groups, mostly of simple oxides on GaN. A change of insulator within one group's values was 0.63 eV off, against 1.03 eV for predicting no change, but among the metal oxides alone it was hardly better than predicting no change. Barriers for electrons failed the same check (1.6 eV off, no better than no change), and oxynitrides, the interface's own dipole and the other properties are unchecked.", "properties": {"barrier for holes": {"bar": "missed, with an error in a change of 0.63 eV, where 0.5 was allowed and predicting no change gives 1.03", "least_change_taken_as_resolved": "0.65 eV"}}, "failed": {"barrier for electrons": "an error in a change of 1.63 eV, against a bar of 0.50 and 1.60 for predicting no change"}}, "known_limit": "Against 12 measured cases on GaN and SiC, ten of this method's conduction edges were within about 0.8 eV, as often high as low. MgO's was about 3 eV too low, and that of an oxide of Al and Ti 1.5 eV too high. So a change in the barrier for electrons between insulators was no better than predicting none.", "caveats": ["By our own rule, a cell is partly crystallised if its cations' strongest Bragg peak is over half a perfect crystal's. Glassy ones have 0.15 to 0.4 of it, and some lie between.", "The hybrid's gaps of these glasses can miss those of real films by about 2 eV either way. Silica's is 9.9 eV against a measured 8.9 (Afanas'ev and Stesmans, 2000), and MgO's barriers on GaN are 2.3 eV for holes and 0.1 for electrons, against a measured 1.2 and 2.8 (Supardan and colleagues, 2019)."], "quench_ps": 14.4, "partly_crystallised": false, "density_g_cm3": 3.839, "optical_permittivity_zz": 4.111, "gap_ev": {"r2scan": 3.496, "hse06": 4.513, "dielectric_dependent_pbe0": 5.214, "dielectric_dependent_pbe0_with_vibrations": 5.138}, "cations": {"Nb": {"anions_around": 5.393, "median_bond_angstrom": 1.946}}, "largest_force_left_ev_angstrom": 0.031, "structure_from_learned_potential": {"lattice_angstrom": [[11.764, 0.0, 0.0], [0.0, 11.764, 0.0], [0.0, 0.0, 11.764]], "sites_fractional": [["Nb", 0.9314, 0.0148, 0.3329], ["Nb", 0.7676, 0.8472, 0.8736], ["Nb", 0.0715, 0.3723, 0.1311], ["O", 0.2695, 0.2357, 0.6352], ["Nb", 0.2048, 0.9615, 0.3127], ["O", 0.7095, 0.1916, 0.1576], ["O", 0.918, 0.1824, 0.8542], ["Nb", 0.6466, 0.0812, 0.2479], ["O", 0.0563, 0.5373, 0.0944], ["O", 0.5256, 0.795, 0.66], ["O", 0.7389, 0.5112, 0.6588], ["O", 0.7062, 0.7426, 0.7693], ["O", 0.2463, 0.8767, 0.9902], ["Nb", 0.3171, 0.5801, 0.5091], ["O", 0.4012, 0.7335, 0.8489], ["O", 0.7439, 0.9997, 0.8649], ["O", 0.5417, 0.9337, 0.4494], ["O", 0.0911, 0.2522, 0.4939], ["O", 0.072, 0.0603, 0.9888], ["O", 0.512, 0.5649, 0.7007], ["O", 0.1491, 0.8485, 0.2161], ["O", 0.8364, 0.3757, 0.2881], ["Nb", 0.9532, 0.6534, 0.0678], ["O", 0.1076, 0.8311, 0.6968], ["Nb", 0.0733, 0.1912, 0.889], ["O", 0.0526, 0.3924, 0.2959], ["Nb", 0.3331, 0.1945, 0.2064], ["Nb", 0.9692, 0.3232, 0.4128], ["O", 0.6251, 0.5525, 0.877], ["O", 0.7529, 0.1261, 0.6695], ["O", 0.9148, 0.841, 0.8147], ["O", 0.0807, 0.3105, 0.7514], ["O", 0.7224, 0.3259, 0.7914], ["O", 0.6951, 0.7429, 0.4772], ["O", 0.1314, 0.3054, 0.9777], ["Nb", 0.6189, 0.8129, 0.1053], ["Nb", 0.5493, 0.7829, 0.5037], ["O", 0.9794, 0.9978, 0.1912], ["O", 0.8964, 0.8546, 0.3924], ["O", 0.4192, 0.2926, 0.2922], ["Nb", 0.6978, 0.3354, 0.249], ["O", 0.9449, 0.6377, 0.9043], ["O", 0.5857, 0.6413, 0.1024], ["O", 0.6331, 0.3982, 0.1064], ["Nb", 0.2516, 0.7853, 0.7421], ["Nb", 0.0117, 0.712, 0.7778], ["Nb", 0.4088, 0.881, 0.9521], ["Nb", 0.5483, 0.6916, 0.7861], ["O", 0.2868, 0.1131, 0.3534], ["O", 0.8515, 0.5996, 0.4347], ["Nb", 0.1464, 0.3473, 0.6169], ["O", 0.469, 0.1792, 0.4882], ["O", 0.7615, 0.0139, 0.3307], ["O", 0.6441, 0.9672, 0.1278], ["O", 0.4834, 0.0721, 0.2711], ["O", 0.4095, 0.2184, 0.06], ["Nb", 0.3055, 0.0949, 0.7018], ["Nb", 0.4858, 0.2039, 0.9173], ["O", 0.1644, 0.6768, 0.8282], ["O", 0.8361, 0.3669, 0.5037], ["O", 0.4559, 0.6698, 0.4522], ["O", 0.9012, 0.6918, 0.2195], ["O", 0.7728, 0.7875, 0.0242], ["O", 0.9472, 0.3026, 0.1036], ["Nb", 0.6657, 0.5322, 0.031], ["O", 0.3977, 0.4394, 0.464], ["Nb", 0.7636, 0.1632, 0.8097], ["O", 0.3244, 0.9266, 0.7836], ["O", 0.1755, 0.1069, 0.7958], ["O", 0.9574, 0.6212, 0.6638], ["O", 0.9273, 0.1732, 0.3653], ["O", 0.0768, 0.9912, 0.4068], ["O", 0.6336, 0.1749, 0.9283], ["O", 0.6858, 0.7759, 0.2517], ["O", 0.2372, 0.4794, 0.618], ["O", 0.303, 0.7133, 0.6152], ["O", 0.4494, 0.0263, 0.9542], ["Nb", 0.1195, 0.9278, 0.0729], ["Nb", 0.5089, 0.335, 0.4346], ["Nb", 0.8665, 0.513, 0.5656], ["O", 0.2199, 0.604, 0.405], ["O", 0.6381, 0.2217, 0.3542], ["O", 0.0213, 0.4433, 0.5409], ["O", 0.2077, 0.2801, 0.1821], ["O", 0.2308, 0.0397, 0.1643], ["O", 0.5021, 0.3467, 0.8428], ["O", 0.4365, 0.141, 0.7723], ["Nb", 0.4185, 0.0413, 0.4334], ["Nb", 0.8122, 0.7348, 0.347], ["O", 0.5806, 0.819, 0.9282], ["Nb", 0.6094, 0.4204, 0.7294], ["O", 0.329, 0.8979, 0.3774], ["O", 0.6071, 0.4309, 0.3494], ["O", 0.571, 0.3538, 0.5947], ["O", 0.8166, 0.5536, 0.0611], ["O", 0.4563, 0.8349, 0.1014], ["O", 0.3288, 0.0098, 0.5694], ["O", 0.0234, 0.8011, 0.0386]]}, "structure_after_r2scan": {"lattice_angstrom": [[12.074, -0.179, 0.276], [-0.179, 11.314, 0.208], [0.276, 0.208, 11.797]], "sites_fractional": [["Nb", 0.9197, 0.0025, 0.3229], ["Nb", 0.7632, 0.8704, 0.8586], ["Nb", 0.0835, 0.3616, 0.1394], ["O", 0.258, 0.2415, 0.6191], ["Nb", 0.1871, 0.9505, 0.3191], ["O", 0.6976, 0.1748, 0.1815], ["O", 0.9158, 0.2051, 0.8823], ["Nb", 0.6292, 0.0564, 0.27], ["O", 0.0676, 0.527, 0.0777], ["O", 0.5308, 0.7981, 0.642], ["O", 0.7671, 0.4895, 0.6838], ["O", 0.7136, 0.7657, 0.7469], ["O", 0.2547, 0.8746, 0.0053], ["Nb", 0.3238, 0.5808, 0.4968], ["O", 0.4205, 0.7315, 0.8426], ["O", 0.75, 0.0309, 0.8375], ["O", 0.5353, 0.9411, 0.424], ["O", 0.0756, 0.2504, 0.4947], ["O", 0.0797, 0.056, 0.9843], ["O", 0.5427, 0.5612, 0.6877], ["O", 0.1359, 0.8351, 0.2265], ["O", 0.8277, 0.3645, 0.2919], ["Nb", 0.9678, 0.6421, 0.0516], ["O", 0.1047, 0.8593, 0.66], ["Nb", 0.0741, 0.2015, 0.8921], ["O", 0.0438, 0.4003, 0.2946], ["Nb", 0.3418, 0.202, 0.2221], ["Nb", 0.9602, 0.3149, 0.4113], ["O", 0.6275, 0.5615, 0.8655], ["O", 0.7137, 0.2516, 0.7255], ["O", 0.914, 0.8574, 0.8052], ["O", 0.0754, 0.3123, 0.7482], ["O", 0.7314, 0.3751, 0.8969], ["O", 0.6976, 0.7456, 0.4609], ["O", 0.1437, 0.3095, 0.9732], ["Nb", 0.6227, 0.7912, 0.0889], ["Nb", 0.5565, 0.7841, 0.4868], ["O", 0.9759, 0.9914, 0.1823], ["O", 0.8991, 0.8323, 0.3705], ["O", 0.4231, 0.3016, 0.2968], ["Nb", 0.6882, 0.3261, 0.2684], ["O", 0.9632, 0.6428, 0.8877], ["O", 0.6089, 0.6253, 0.0712], ["O", 0.6383, 0.3923, 0.1257], ["Nb", 0.2464, 0.8182, 0.6997], ["Nb", 0.0113, 0.7371, 0.757], ["Nb", 0.4029, 0.8624, 0.9471], ["Nb", 0.564, 0.6981, 0.7752], ["O", 0.2732, 0.1114, 0.3641], ["O", 0.8399, 0.5825, 0.4301], ["Nb", 0.1391, 0.351, 0.6088], ["O", 0.443, 0.1645, 0.5138], ["O", 0.7558, 0.9952, 0.335], ["O", 0.6154, 0.9466, 0.155], ["O", 0.4593, 0.0741, 0.275], ["O", 0.4055, 0.2157, 0.0637], ["Nb", 0.3053, 0.1071, 0.6997], ["Nb", 0.4845, 0.1888, 0.9293], ["O", 0.1657, 0.7097, 0.7991], ["O", 0.8423, 0.3553, 0.5148], ["O", 0.4676, 0.6658, 0.4371], ["O", 0.9037, 0.6678, 0.2018], ["O", 0.7739, 0.8165, 0.012], ["O", 0.9733, 0.2671, 0.1176], ["Nb", 0.6887, 0.4977, 0.0089], ["O", 0.3977, 0.4283, 0.4794], ["Nb", 0.7603, 0.2076, 0.8602], ["O", 0.3207, 0.9302, 0.7892], ["O", 0.18, 0.1181, 0.7958], ["O", 0.9526, 0.6463, 0.6472], ["O", 0.9193, 0.1645, 0.3627], ["O", 0.0582, 0.9866, 0.403], ["O", 0.6304, 0.171, 0.9625], ["O", 0.6911, 0.7471, 0.2343], ["O", 0.228, 0.4881, 0.6117], ["O", 0.3104, 0.7213, 0.5947], ["O", 0.4593, 0.0151, 0.9443], ["Nb", 0.1232, 0.9291, 0.079], ["Nb", 0.5125, 0.3263, 0.468], ["Nb", 0.8777, 0.5127, 0.5666], ["O", 0.2384, 0.5967, 0.3873], ["O", 0.6184, 0.205, 0.3775], ["O", 0.0228, 0.4574, 0.5361], ["O", 0.2154, 0.2869, 0.1911], ["O", 0.2176, 0.0371, 0.1739], ["O", 0.5207, 0.3427, 0.8545], ["O", 0.422, 0.1603, 0.7795], ["Nb", 0.3948, 0.0314, 0.4351], ["Nb", 0.8108, 0.712, 0.3261], ["O", 0.5969, 0.8236, 0.9132], ["Nb", 0.6257, 0.4231, 0.7463], ["O", 0.3064, 0.8879, 0.3924], ["O", 0.61, 0.4263, 0.3714], ["O", 0.5716, 0.3548, 0.6078], ["O", 0.8274, 0.5456, 0.0396], ["O", 0.4594, 0.8007, 0.0814], ["O", 0.3119, 0.9871, 0.585], ["O", 0.0338, 0.7975, 0.0343]]}, "run_times": ["r²SCAN and HSE06 on the channel's crystal in our DFT code (8 atoms): 8 s on 16 vCPUs (Intel Xeon).", "melt and quench of the insulator on the channel with PET-MAD, 10 runs (271 atoms): 663 to 1,273 s each on 16 vCPUs (AMD EPYC, Intel Xeon).", "r²SCAN relaxation of the stack in our DFT code, 10 runs (367 atoms): 228 to 812 s each on 16 vCPUs (AMD EPYC).", "melt, quench and vibrations of the glass with PET-MAD, on its energy's gradient, 6 runs (98 atoms): 4,310 to 4,607 s each on 4 vCPUs (AMD EPYC).", "r²SCAN relaxation of the glass in our DFT code, 6 runs (98 atoms): 197 to 496 s each on 16 vCPUs (AMD EPYC, Intel Xeon).", "levels of the glass in our DFT code, once with HSE06 and twice with dielectric-dependent PBE0, 6 runs (98 atoms): 250 to 551 s each on 16 vCPUs (AMD EPYC, Intel Xeon)."]}